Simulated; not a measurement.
{"formula": "Fe5Co6Ga", "space_group": "Immm", "property": "magnetocrystalline anisotropy and orbital moments", "method": {"name": "r²SCAN with spin–orbit coupling, in the projected form, by second variation, summed by tetrahedra, without the spins' canting", "program": "dft", "known_error": "On 20 ferromagnetic metals in our tests, given their measured structures and orders, it had the measured easy direction for 16 and the anisotropy constant within a factor of two for 10, but another order can reverse its sign. r²SCAN has no unique form for spins that can tilt. On 60 random magnets with small cells, in the DFT code but with smearing, older PAW data and coarser k-meshes, the spin–orbit part in its multicollinear form, which we trust less, differed from the projected form's by a median of 21%, and had the other sign for 6."}, "notes": ["The anisotropy field is 2K/M, the magnetic hardness is √(K/μ₀M²), and the bound on the energy product is for a coercivity as large as that field.", "The anisotropy is for 0 K, and includes the dipolar energy. We haven't tested the orbital moments against measurements.", "An element's sites are numbered as they come in the structure.", "The remaining notes are on the crystal's structure and ground state.", "r²SCAN can give a metal moments that are too large, or that the real one lacks, and can choose the wrong order."], "structure": {"cell": {"a": 4.017, "b": 5.682, "c": 12.067}, "sites": [["Fe", "2a", 0, 0, 0], ["Fe", "4i", 0, 0, 0.3347], ["Fe", "4j", 0.5, 0, 0.167], ["Co", "4h", 0, 0.257, 0.5], ["Co", "8l", 0, 0.2463, 0.1693], ["Ga", "2d", 0.5, 0, 0.5]], "relaxed_in": "r²SCAN", "starting_structure": "a calculated one from the Alexandria database"}, "values": {"anisotropy_constant_MJ_per_m3": 0.17, "anisotropy_energy_meV_per_magnetic_atom": 0.013, "easy_axis": "c", "hard_axis": "b", "direction_is_clear_of_the_k_point_error": true, "anisotropy_field_T": 0.2, "magnetic_hardness_parameter": 0.22, "bound_on_the_energy_product_kJ_per_m3": 301, "spin_magnetisation_T": 2.1, "orbital_moments_μB": {"spins along c": {"Fe1": 0.047, "Fe2": 0.052, "Fe3": 0.052, "Co1": 0.052, "Co2": 0.064}, "spins along a": {"Fe1": 0.048, "Fe2": 0.05, "Fe3": 0.05, "Co1": 0.062, "Co2": 0.059}}}, "ground_state": {"method": "r²SCAN", "program": "dft", "energy_above_hull_meV_per_atom": 0, "magnetic_order": "ferromagnetic"}, "notes_on_the_results": {"notes": ["Spin–orbit coupling is added to the collinear state by second variation. In r²SCAN the spin moments within atomic spheres are Fe1 3.06, Fe2 3.07, Fe3 3.10, Co1 1.74, Co2 1.84, Ga −0.06 μB. The magnetic atoms are taken to be those of Fe1, Fe2, Fe3, Co1 and Co2.", "The easiest direction is c. Spins along a cost 0.0130 meV per magnetic atom more, and along b, the hardest, 0.0141. The barrier between the first two is K = 0.166 MJ/m³, to within about 0.009 from the k-points and how they are summed.", "In meV per magnetic atom, the energy along a less that along c is made of +0.0148 from spin–orbit coupling in second variation with smearing, +0.0007 from removing the smearing and −0.0025 from the dipolar fields between the atoms (without a sample's shape). Half the change in each element's spin–orbit energy is Fe +0.0121, Co +0.0026, Ga +0.0002. That splits what two elements cause together equally between them, and would add up to the first part if second order were exact.", "Orbital moments are means over a site's atoms, projected on orthogonalised (Löwdin) atomic orbitals, in second variation, and positive where parallel to the atom's spin.", "The dipolar part is summed over the spin density of the run without spin–orbit coupling. It leaves out each atom's field on itself, taking an atom to be all the points that lie nearest to it.", "In its projected form, r²SCAN sees the spin density only along the direction that is being tested, so a tilt of the spins away from that direction has no exchange field. Symmetry lets the spins cant when they lie along some of these directions. The projected form leaves out the energy of that canting, which can exceed the whole anisotropy, and reverse its sign.", "The finest k-mesh has 1,944 points. The directions' energies are summed on it by tetrahedra, which have no smearing but converge more slowly with the k-mesh. The density, the spin and orbital moments and the elements' shares have a Gaussian smearing of 0.1 eV. The PAW data and the cutoff, of 561 eV, are the defaults of the DFT code."]}, "run_times": {"this_property": ["r²SCAN single point (12 atoms, 243 k-points, spin-polarised): 30 s on 4 vCPUs (Intel Xeon).", "NumPy and SciPy, dipolar sum over the spin density: 9 s on 4 vCPUs (Intel Xeon).", "r²SCAN single point with force-theorem magnetic anisotropy, continued from the converged state (12 atoms, 243 k-points, 1,944-point k-mesh for the non-self-consistent bands, spin-polarised): 6.3 min on 4 vCPUs (Intel Xeon).", "Together these used 28 vCPU-minutes."]}}